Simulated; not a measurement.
{"series": "Adatoms at a close-packed step of Nb(110)", "what_changes": "the adatom", "about": "These values are gathered from the members' own records, and the series may have further members that aren't given here. A pair of members is compared in the methods that have both. The methods disagree on it if two put it in opposite orders, each by more than any stated margin, and it's otherwise too close to tell if one is within that margin. Signs are counted likewise. A percentage is null where the mean size is within the margin. Agreement between methods doesn't show that they're right.", "quantities": [{"quantity": "barrier for hopping along the step's foot, in eV", "methods_and_checks": ["Plane-wave PAW in the DFT code. Sites and paths were searched on a learned potential that was corrected to each member's first method, and were converged in every semilocal one, while any hybrid's values are single points. The steps lie only four to six rows apart, and wider terraces weren't tried. That, the slab's thinness and its k-mesh can each move a small value by a large part of itself. A barrier for hopping is the highest saddle on the lowest route that was found from the adatom's lowest site to a copy of it, less that site's energy. Against 5 measured barriers along steps, r²SCAN+rVV10's median error is 35% (0.27 eV), and against 10 measured Ehrlich–Schwoebel barriers it is 0.15 eV (120% of their mean size), with 0.68 eV the worst. PBEsol's are 39% and 136%, and RPBE's 30% and 98%. Always guessing the median measured value would err by 18% and 0.05 eV (44%), so both miss our marks. It was noticed afterwards that one measured descent probably counts from a trap at the step's brink. Counted so, r²SCAN+rVV10's median error falls to 0.10 eV (85%), which still misses. Real steps have kinks, at which descent can be easier."], "members": [{"member": "Mg", "note": "Its own record lists a doubt.", "PBEsol": 0.142, "r²SCAN+rVV10": 0.135, "RPBE": 0.134}, {"member": "Al", "note": "Its own record lists a doubt.", "PBEsol": 0.401, "r²SCAN+rVV10": 0.414, "RPBE": 0.383}, {"member": "Ti", "note": "Its own record lists a doubt.", "PBEsol": 0.316, "r²SCAN+rVV10": 0.239, "RPBE": 0.296}, {"member": "Cr", "note": "Its own record lists a doubt.", "PBEsol": 0.324, "r²SCAN+rVV10": 0.227, "RPBE": 0.256}, {"member": "Mn", "note": "Its own record lists a doubt, and the adatom is only metastable on the surface.", "PBEsol": 0.363, "r²SCAN+rVV10": 0.251, "RPBE": 0.285}, {"member": "Fe", "note": "Its own record lists a doubt, and the adatom is only metastable on the surface.", "PBEsol": 0.392, "r²SCAN+rVV10": 0.368, "RPBE": 0.356}, {"member": "Co", "note": "Its own record lists a doubt.", "PBEsol": 0.429, "r²SCAN+rVV10": 0.366, "RPBE": 0.392}, {"member": "Ni", "note": "Its own record lists a doubt.", "PBEsol": 0.442, "r²SCAN+rVV10": 0.427, "RPBE": 0.401}, {"member": "Cu", "note": "Its own record lists a doubt.", "PBEsol": 0.347, "r²SCAN+rVV10": 0.343, "RPBE": 0.291}, {"member": "Zn", "note": "Its own record lists a doubt.", "PBEsol": 0.263, "r²SCAN+rVV10": 0.27, "RPBE": 0.206}, {"member": "Zr", "note": "Its own record lists a doubt.", "PBEsol": 0.296, "r²SCAN+rVV10": 0.283, "RPBE": 0.277}, {"member": "Nb", "note": "Its own record lists a doubt.", "PBEsol": 0.373, "r²SCAN+rVV10": 0.353, "RPBE": 0.357}, {"member": "Mo", "note": "Its own record lists a doubt, and the adatom is only metastable on the surface.", "PBEsol": 0.396, "r²SCAN+rVV10": 0.369, "RPBE": 0.376}, {"member": "Ru", "note": "Its own record lists a doubt, and the adatom is only metastable on the surface.", "PBEsol": 0.451, "r²SCAN+rVV10": 0.427, "RPBE": 0.425}, {"member": "Rh", "note": "Its own record lists a doubt.", "PBEsol": 0.482, "r²SCAN+rVV10": 0.459, "RPBE": 0.447}, {"member": "Pd", "note": "Its own record lists a doubt.", "PBEsol": 0.46, "r²SCAN+rVV10": 0.447, "RPBE": 0.405}, {"member": "Ag", "note": "Its own record lists a doubt.", "PBEsol": 0.279, "r²SCAN+rVV10": 0.269, "RPBE": 0.212}, {"member": "In", "note": "Its own record lists a doubt.", "PBEsol": 0.271, "r²SCAN+rVV10": 0.282, "RPBE": 0.213}, {"member": "Sn", "note": "Its own record lists a doubt.", "PBEsol": 0.41, "r²SCAN+rVV10": 0.427, "RPBE": 0.356}, {"member": "Sb", "note": "Its own record lists a doubt.", "PBEsol": 0.581, "r²SCAN+rVV10": 0.604, "RPBE": 0.534}, {"member": "Hf", "note": "Its own record lists a doubt.", "PBEsol": 0.349, "r²SCAN+rVV10": 0.331, "RPBE": 0.327}, {"member": "Ta", "note": "Its own record lists a doubt.", "PBEsol": 0.466, "r²SCAN+rVV10": 0.451, "RPBE": 0.448}, {"member": "W", "note": "Its own record lists a doubt, and the adatom is only metastable on the surface.", "PBEsol": 0.509, "r²SCAN+rVV10": 0.487, "RPBE": 0.49}, {"member": "Ir", "note": "Its own record lists a doubt, and the adatom is only metastable on the surface.", "PBEsol": 0.572, "r²SCAN+rVV10": 0.55, "RPBE": 0.537}, {"member": "Pt", "note": "Its own record lists a doubt.", "PBEsol": 0.556, "r²SCAN+rVV10": 0.544, "RPBE": 0.503}, {"member": "Au", "note": "Its own record lists a doubt.", "PBEsol": 0.401, "r²SCAN+rVV10": 0.404, "RPBE": 0.316}, {"member": "Bi", "note": "Its own record lists a doubt.", "PBEsol": 0.472, "r²SCAN+rVV10": 0.493}]}, {"quantity": "Ehrlich–Schwoebel barrier, by a hop, in eV", "methods_and_checks": ["Plane-wave PAW in the DFT code. Sites and paths were searched on a learned potential that was corrected to each member's first method, and were converged in every semilocal one, while any hybrid's values are single points. The steps lie only four to six rows apart, and wider terraces weren't tried. That, the slab's thinness and its k-mesh can each move a small value by a large part of itself. An Ehrlich–Schwoebel barrier is the descent's saddle less that of the terrace's hop. Against 5 measured barriers along steps, r²SCAN+rVV10's median error is 35% (0.27 eV), and against 10 measured Ehrlich–Schwoebel barriers it is 0.15 eV (120% of their mean size), with 0.68 eV the worst. PBEsol's are 39% and 136%, and RPBE's 30% and 98%. Always guessing the median measured value would err by 18% and 0.05 eV (44%), so both miss our marks. It was noticed afterwards that one measured descent probably counts from a trap at the step's brink. Counted so, r²SCAN+rVV10's median error falls to 0.10 eV (85%), which still misses. Real steps have kinks, at which descent can be easier."], "members": [{"member": "Mg", "note": "Its own record lists a doubt.", "PBEsol": 0.492, "r²SCAN+rVV10": 0.583, "RPBE": 0.426}, {"member": "Al", "note": "Its own record lists a doubt.", "PBEsol": 0.597, "r²SCAN+rVV10": 0.683, "RPBE": 0.548}, {"member": "Ti", "note": "Its own record lists a doubt.", "r²SCAN+rVV10": 1.048}, {"member": "Mn", "note": "Its own record lists a doubt, and the adatom is only metastable on the surface.", "PBEsol": 0.704, "RPBE": 0.579}, {"member": "Fe", "note": "Its own record lists a doubt, and the adatom is only metastable on the surface.", "PBEsol": 0.805, "r²SCAN+rVV10": 0.832, "RPBE": 0.707}, {"member": "Co", "note": "Its own record lists a doubt.", "PBEsol": 0.864, "r²SCAN+rVV10": 0.8, "RPBE": 0.737}, {"member": "Ni", "note": "Its own record lists a doubt.", "PBEsol": 0.737, "r²SCAN+rVV10": 0.786, "RPBE": 0.637}, {"member": "Cu", "note": "Its own record lists a doubt.", "PBEsol": 0.454, "r²SCAN+rVV10": 0.514, "RPBE": 0.333}, {"member": "Zn", "note": "Its own record lists a doubt.", "PBEsol": 0.32, "r²SCAN+rVV10": 0.397, "RPBE": 0.216}, {"member": "Nb", "note": "Its own record lists a doubt."}, {"member": "Mo", "note": "Its own record lists a doubt, and the adatom is only metastable on the surface."}, {"member": "Ru", "note": "Its own record lists a doubt, and the adatom is only metastable on the surface.", "PBEsol": 1.052, "r²SCAN+rVV10": 1.104, "RPBE": 0.968}, {"member": "Rh", "note": "Its own record lists a doubt.", "PBEsol": 0.948, "r²SCAN+rVV10": 0.99, "RPBE": 0.846}, {"member": "Pd", "note": "Its own record lists a doubt.", "PBEsol": 0.717, "r²SCAN+rVV10": 0.751, "RPBE": 0.594}, {"member": "Ag", "note": "Its own record lists a doubt.", "PBEsol": 0.393, "r²SCAN+rVV10": 0.445, "RPBE": 0.265}, {"member": "In", "note": "Its own record lists a doubt.", "PBEsol": 0.437, "r²SCAN+rVV10": 0.508, "RPBE": 0.378}, {"member": "Sn", "note": "Its own record lists a doubt.", "PBEsol": 0.663, "r²SCAN+rVV10": 0.719, "RPBE": 0.597}, {"member": "Sb", "note": "Its own record lists a doubt.", "PBEsol": 0.747, "r²SCAN+rVV10": 0.777, "RPBE": 0.671}, {"member": "Hf", "note": "Its own record lists a doubt."}, {"member": "Ta", "note": "Its own record lists a doubt."}, {"member": "W", "note": "Its own record lists a doubt, and the adatom is only metastable on the surface."}, {"member": "Ir", "note": "Its own record lists a doubt, and the adatom is only metastable on the surface.", "PBEsol": 1.044, "r²SCAN+rVV10": 1.1, "RPBE": 0.909}, {"member": "Pt", "note": "Its own record lists a doubt.", "PBEsol": 0.674, "r²SCAN+rVV10": 0.705, "RPBE": 0.523}, {"member": "Au", "note": "Its own record lists a doubt.", "PBEsol": 0.24, "r²SCAN+rVV10": 0.269, "RPBE": 0.094}, {"member": "Bi", "note": "Its own record lists a doubt.", "PBEsol": 0.736, "r²SCAN+rVV10": 0.769, "RPBE": 0.647}]}, {"quantity": "Ehrlich–Schwoebel barrier, by exchange, in eV", "methods_and_checks": ["Plane-wave PAW in the DFT code. Sites and paths were searched on a learned potential that was corrected to each member's first method, and were converged in every semilocal one, while any hybrid's values are single points. The steps lie only four to six rows apart, and wider terraces weren't tried. That, the slab's thinness and its k-mesh can each move a small value by a large part of itself. An Ehrlich–Schwoebel barrier is the descent's saddle less that of the terrace's hop. Against 5 measured barriers along steps, r²SCAN+rVV10's median error is 35% (0.27 eV), and against 10 measured Ehrlich–Schwoebel barriers it is 0.15 eV (120% of their mean size), with 0.68 eV the worst. PBEsol's are 39% and 136%, and RPBE's 30% and 98%. Always guessing the median measured value would err by 18% and 0.05 eV (44%), so both miss our marks. It was noticed afterwards that one measured descent probably counts from a trap at the step's brink. Counted so, r²SCAN+rVV10's median error falls to 0.10 eV (85%), which still misses. Real steps have kinks, at which descent can be easier."], "members": [{"member": "Mg", "note": "Its own record lists a doubt.", "PBEsol": 1.074, "r²SCAN+rVV10": 1.061, "RPBE": 0.947}, {"member": "Al", "note": "Its own record lists a doubt.", "PBEsol": 0.128, "r²SCAN+rVV10": 0.025, "RPBE": 0.073}, {"member": "Ti", "note": "Its own record lists a doubt.", "r²SCAN+rVV10": 0.436}, {"member": "Mn", "note": "Its own record lists a doubt, and the adatom is only metastable on the surface.", "PBEsol": 0.032, "RPBE": 0.424}, {"member": "Fe", "note": "Its own record lists a doubt, and the adatom is only metastable on the surface.", "PBEsol": -0.184, "r²SCAN+rVV10": 0.103, "RPBE": 0.042}, {"member": "Co", "note": "Its own record lists a doubt.", "PBEsol": -0.085, "r²SCAN+rVV10": 0.17, "RPBE": 0.113}, {"member": "Ni", "note": "Its own record lists a doubt.", "PBEsol": 0.199, "r²SCAN+rVV10": 0.137, "RPBE": 0.337}, {"member": "Cu", "note": "Its own record lists a doubt.", "PBEsol": 0.614, "r²SCAN+rVV10": 0.574, "RPBE": 0.712}, {"member": "Zn", "note": "Its own record lists a doubt.", "PBEsol": 0.652, "r²SCAN+rVV10": 0.593, "RPBE": 0.72}, {"member": "Nb", "note": "Its own record lists a doubt."}, {"member": "Mo", "note": "Its own record lists a doubt, and the adatom is only metastable on the surface."}, {"member": "Ru", "note": "Its own record lists a doubt, and the adatom is only metastable on the surface.", "PBEsol": -0.089, "r²SCAN+rVV10": -0.064, "RPBE": 0.088}, {"member": "Rh", "note": "Its own record lists a doubt.", "PBEsol": 0.139, "r²SCAN+rVV10": 0.155, "RPBE": 0.29}, {"member": "Pd", "note": "Its own record lists a doubt.", "PBEsol": 0.481, "r²SCAN+rVV10": 0.488, "RPBE": 0.62}, {"member": "Ag", "note": "Its own record lists a doubt.", "PBEsol": 0.89, "r²SCAN+rVV10": 0.882, "RPBE": 0.946}, {"member": "In", "note": "Its own record lists a doubt.", "PBEsol": 0.493, "r²SCAN+rVV10": 0.383, "RPBE": 0.596}, {"member": "Sn", "note": "Its own record lists a doubt.", "PBEsol": 0.247, "r²SCAN+rVV10": 0.116, "RPBE": 0.309}, {"member": "Sb", "note": "Its own record lists a doubt.", "PBEsol": 0.354, "r²SCAN+rVV10": 0.258, "RPBE": 0.414}, {"member": "Hf", "note": "Its own record lists a doubt."}, {"member": "Ta", "note": "Its own record lists a doubt."}, {"member": "W", "note": "Its own record lists a doubt, and the adatom is only metastable on the surface."}, {"member": "Ir", "note": "Its own record lists a doubt, and the adatom is only metastable on the surface.", "PBEsol": -0.112, "r²SCAN+rVV10": -0.124, "RPBE": 0.094}, {"member": "Pt", "note": "Its own record lists a doubt.", "PBEsol": 0.168, "r²SCAN+rVV10": 0.174, "RPBE": 0.353}, {"member": "Au", "note": "Its own record lists a doubt.", "PBEsol": 0.563, "r²SCAN+rVV10": 0.551, "RPBE": 0.702}, {"member": "Bi", "note": "Its own record lists a doubt.", "PBEsol": 0.585, "r²SCAN+rVV10": 0.492, "RPBE": 0.614}]}, {"quantity": "energy at the step's foot, from the terrace, in eV", "methods_and_checks": ["Plane-wave PAW in the DFT code. Sites and paths were searched on a learned potential that was corrected to each member's first method, and were converged in every semilocal one, while any hybrid's values are single points. The steps lie only four to six rows apart, and wider terraces weren't tried. That, the slab's thinness and its k-mesh can each move a small value by a large part of itself. It is negative where the step's foot binds the adatom more strongly than the terrace does. It wasn't checked against measurements."], "members": [{"member": "Mg", "note": "Its own record lists a doubt.", "PBEsol": -0.581, "r²SCAN+rVV10": -0.562, "RPBE": -0.514}, {"member": "Al", "note": "Its own record lists a doubt.", "PBEsol": -1.066, "r²SCAN+rVV10": -1.075, "RPBE": -0.974}, {"member": "Ti", "note": "Its own record lists a doubt.", "r²SCAN+rVV10": -0.902}, {"member": "Cr", "note": "Its own record lists a doubt.", "PBEsol": -0.794, "r²SCAN+rVV10": -0.623, "RPBE": -0.588}, {"member": "Mn", "note": "Its own record lists a doubt, and the adatom is only metastable on the surface.", "PBEsol": -0.805, "RPBE": -0.616}, {"member": "Fe", "note": "Its own record lists a doubt, and the adatom is only metastable on the surface.", "PBEsol": -0.797, "r²SCAN+rVV10": -0.747, "RPBE": -0.648}, {"member": "Co", "note": "Its own record lists a doubt.", "PBEsol": -0.685, "r²SCAN+rVV10": -0.616, "RPBE": -0.528}, {"member": "Ni", "note": "Its own record lists a doubt.", "PBEsol": -0.592, "r²SCAN+rVV10": -0.563, "RPBE": -0.445}, {"member": "Cu", "note": "Its own record lists a doubt.", "PBEsol": -0.514, "r²SCAN+rVV10": -0.495, "RPBE": -0.372}, {"member": "Zn", "note": "Its own record lists a doubt.", "PBEsol": -0.634, "r²SCAN+rVV10": -0.634, "RPBE": -0.482}, {"member": "Nb", "note": "Its own record lists a doubt."}, {"member": "Mo", "note": "Its own record lists a doubt, and the adatom is only metastable on the surface."}, {"member": "Ru", "note": "Its own record lists a doubt, and the adatom is only metastable on the surface.", "PBEsol": -0.835, "r²SCAN+rVV10": -0.763, "RPBE": -0.622}, {"member": "Rh", "note": "Its own record lists a doubt.", "PBEsol": -0.677, "r²SCAN+rVV10": -0.618, "RPBE": -0.483}, {"member": "Pd", "note": "Its own record lists a doubt.", "PBEsol": -0.517, "r²SCAN+rVV10": -0.476, "RPBE": -0.347}, {"member": "Ag", "note": "Its own record lists a doubt.", "PBEsol": -0.4, "r²SCAN+rVV10": -0.364, "RPBE": -0.238}, {"member": "In", "note": "Its own record lists a doubt.", "PBEsol": -0.896, "r²SCAN+rVV10": -0.93, "RPBE": -0.705}, {"member": "Sn", "note": "Its own record lists a doubt.", "PBEsol": -1.105, "RPBE": -0.936}, {"member": "Sb", "note": "Its own record lists a doubt.", "PBEsol": -0.929, "r²SCAN+rVV10": -0.937, "RPBE": -0.762}, {"member": "Hf", "note": "Its own record lists a doubt."}, {"member": "Ta", "note": "Its own record lists a doubt."}, {"member": "W", "note": "Its own record lists a doubt, and the adatom is only metastable on the surface."}, {"member": "Ir", "note": "Its own record lists a doubt, and the adatom is only metastable on the surface.", "PBEsol": -0.778, "r²SCAN+rVV10": -0.724, "RPBE": -0.549}, {"member": "Pt", "note": "Its own record lists a doubt.", "PBEsol": -0.6, "r²SCAN+rVV10": -0.556, "RPBE": -0.39}, {"member": "Au", "note": "Its own record lists a doubt.", "PBEsol": -0.446, "r²SCAN+rVV10": -0.403, "RPBE": -0.245}, {"member": "Bi", "note": "Its own record lists a doubt.", "PBEsol": -0.864, "r²SCAN+rVV10": -0.868, "RPBE": -0.701}]}, {"quantity": "adsorption energy at the step's foot, in eV", "methods_and_checks": ["Plane-wave PAW in the DFT code. Sites and paths were searched on a learned potential that was corrected to each member's first method, and were converged in every semilocal one, while any hybrid's values are single points. The steps lie only four to six rows apart, and wider terraces weren't tried. That, the slab's thinness and its k-mesh can each move a small value by a large part of itself. An adsorption energy is from the clean slab and the free atom, and is negative where the atom binds. Against 26 measured adsorption energies of metal atoms, nearly all on metals, r²SCAN+rVV10's median error is 26% (0.53 eV; always guessing the measured median gives 15%), and it binds too strongly in 21. That misses our mark of 10%."], "members": [{"member": "Mg", "note": "Its own record lists a doubt.", "PBEsol": -2.472, "r²SCAN+rVV10": -2.591, "RPBE": -1.942}, {"member": "Al", "note": "Its own record lists a doubt.", "PBEsol": -4.676, "r²SCAN+rVV10": -4.698, "RPBE": -3.973}, {"member": "Ti", "note": "Its own record lists a doubt.", "PBEsol": -5.916, "r²SCAN+rVV10": -4.956, "RPBE": -4.861}, {"member": "Cr", "note": "Its own record lists a doubt.", "PBEsol": -3.825, "r²SCAN+rVV10": -3.416, "RPBE": -3.017}, {"member": "Mn", "note": "Its own record lists a doubt, and the adatom is only metastable on the surface.", "PBEsol": -4.117, "r²SCAN+rVV10": -3.65, "RPBE": -3.169}, {"member": "Fe", "note": "Its own record lists a doubt, and the adatom is only metastable on the surface.", "PBEsol": -5.27, "r²SCAN+rVV10": -4.526, "RPBE": -4.064}, {"member": "Co", "note": "Its own record lists a doubt.", "PBEsol": -5.707, "r²SCAN+rVV10": -4.696, "RPBE": -4.356}, {"member": "Ni", "note": "Its own record lists a doubt.", "PBEsol": -5.732, "r²SCAN+rVV10": -5.032, "RPBE": -4.564}, {"member": "Cu", "note": "Its own record lists a doubt.", "PBEsol": -4.233, "r²SCAN+rVV10": -4.265, "RPBE": -3.359}, {"member": "Zn", "note": "Its own record lists a doubt.", "PBEsol": -2.232, "r²SCAN+rVV10": -2.355, "RPBE": -1.461}, {"member": "Zr", "note": "Its own record lists a doubt.", "PBEsol": -7.092, "r²SCAN+rVV10": -6.28, "RPBE": -5.902}, {"member": "Nb", "note": "Its own record lists a doubt.", "PBEsol": -7.257, "r²SCAN+rVV10": -6.352, "RPBE": -6.012}, {"member": "Mo", "note": "Its own record lists a doubt, and the adatom is only metastable on the surface.", "PBEsol": -6.377, "r²SCAN+rVV10": -5.261, "RPBE": -5.061}, {"member": "Ru", "note": "Its own record lists a doubt, and the adatom is only metastable on the surface.", "PBEsol": -7.853, "r²SCAN+rVV10": -6.892, "RPBE": -6.335}, {"member": "Rh", "note": "Its own record lists a doubt.", "PBEsol": -7.49, "r²SCAN+rVV10": -6.719, "RPBE": -6.056}, {"member": "Pd", "note": "Its own record lists a doubt.", "PBEsol": -5.488, "r²SCAN+rVV10": -5.492, "RPBE": -4.329}, {"member": "Ag", "note": "Its own record lists a doubt.", "PBEsol": -3.526, "r²SCAN+rVV10": -3.553, "RPBE": -2.61}, {"member": "In", "note": "Its own record lists a doubt.", "PBEsol": -3.859, "r²SCAN+rVV10": -3.909, "RPBE": -2.982}, {"member": "Sn", "note": "Its own record lists a doubt.", "PBEsol": -5.322, "r²SCAN+rVV10": -5.315, "RPBE": -4.382}, {"member": "Sb", "note": "Its own record lists a doubt.", "PBEsol": -5.591, "r²SCAN+rVV10": -5.495, "RPBE": -4.616}, {"member": "Hf", "note": "Its own record lists a doubt.", "PBEsol": -7.101, "r²SCAN+rVV10": -6.662, "RPBE": -5.881}, {"member": "Ta", "note": "Its own record lists a doubt.", "PBEsol": -8.16, "r²SCAN+rVV10": -7.476, "RPBE": -6.765}, {"member": "W", "note": "Its own record lists a doubt, and the adatom is only metastable on the surface.", "PBEsol": -7.84, "r²SCAN+rVV10": -6.966, "RPBE": -6.49}, {"member": "Ir", "note": "Its own record lists a doubt, and the adatom is only metastable on the surface.", "PBEsol": -9.04, "r²SCAN+rVV10": -8.392, "RPBE": -7.49}, {"member": "Pt", "note": "Its own record lists a doubt.", "PBEsol": -7.79, "r²SCAN+rVV10": -7.61, "RPBE": -6.461}, {"member": "Au", "note": "Its own record lists a doubt.", "PBEsol": -4.788, "r²SCAN+rVV10": -4.885, "RPBE": -3.699}, {"member": "Bi", "note": "Its own record lists a doubt.", "PBEsol": -5.132, "r²SCAN+rVV10": -4.938, "RPBE": -4.163}], "agreement": {"margin": 0.02, "all methods": {"on_each_member's_sign": {"agree": 27, "disagree": 0}, "on_each_pair's_order": {"agree": 319, "disagree": 28, "too_close_to_tell": 4}}, "r²SCAN+rVV10 against PBEsol": {"on_each_member's_sign": {"agree": 27, "disagree": 0}, "on_each_pair's_order": {"agree": 322, "disagree": 24, "too_close_to_tell": 5}, "mean_difference": 0.426, "mean_absolute_difference_as_percent_of_the_mean_size": 8.1, "mean_absolute_difference_in_changes_between_members_as_percent_of_their_mean_size": 23.8}, "RPBE against PBEsol": {"on_each_member's_sign": {"agree": 27, "disagree": 0}, "on_each_pair's_order": {"agree": 341, "disagree": 8, "too_close_to_tell": 2}, "mean_difference": 1.11, "mean_absolute_difference_as_percent_of_the_mean_size": 19.4, "mean_absolute_difference_in_changes_between_members_as_percent_of_their_mean_size": 14.6}}}]}